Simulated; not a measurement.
{"formula": "Zn2Sn2As3P", "space_group": "C2", "property": "point defect", "of": {"defect": "Fe on Sn's site"}, "method": {"name": "r²SCAN+rVV10 supercell at one k-point, searched from several starting structures in PBEsol, corrected for its size, and set against HSE06's band edges", "program": "VASP 6.6.1, with our DFT code for the band edges and the permittivity, and pydefect 0.10.1 for the correction", "known_error": "Twenty-nine levels of Ti to Cu, nearly all in tetrahedral semiconductors, were 0.2 eV from measured ones on average, but both in gaps of over 3.5 eV were 0.8 too high; formation energies were 0.5 eV off for Schottky and Frenkel pairs, nearly all in halides, and a like calculation of neutral oxygen vacancies was 0.8 eV off."}, "notes": ["Charges from +2 to −4 were calculated, in a supercell of 48 atoms whose images lie 10.8 Å apart. There, at one mean-value k-point, away from Γ, VASP relaxed 33 defect structures with PBEsol, and then, with r²SCAN+rVV10, the best at each charge that the defect held. A relaxation stops, often at its first step in the second functional, once it is predicted to gain under 4 meV more in the first or 8 meV in the second, and that gain is counted. One that runs out of steps may have up to 50 meV left. The size correction (after Kumagai and Oba) uses a static permittivity of 14.5 to 15.1 by axis.", "Where Fe has a partly filled d or f shell, its levels are less sure, since r²SCAN misplaces such a shell."], "caution": "Some of these results are doubtful; see the notes after them.", "values": {"host_band_gap_eV": 0.97, "stable_charges": [0, -1], "transition_levels": [{"charges": "0/-1", "above_valence_band_eV": 0.15, "below_conduction_band_eV": 0.81}], "formation_energy_with_fermi_level_at_valence_band_top_eV": {"0": 1.93, "-1": 2.09, "-2": 3.08, "-3": 4.91}, "formation_energy_with_fermi_level_in_mid_gap_eV": 1.6, "growth_for_these_energies": {"favours_the_defect": "most", "chemical_potentials_from_elements_at_0_K_eV": {"Fe": -0.53, "Sn": -0.06}, "in_equilibrium_with": ["solid ZnSnAs₂ from the Materials Project", "solid FeP from the Materials Project", "solid FeP₂ from the Materials Project", "solid Zn₃P₂ from the Materials Project"]}, "unpaired_electrons": {"0": 4, "-1": 5}}, "structure": {"cell": {"a": 12.968, "b": 5.792, "c": 5.775, "beta": 116.44}, "sites": [["Zn", "4c", 0.1206, 0, 0.8604], ["Sn", "4c", 0.1244, 0.4877, 0.3776], ["As", "2a", 0, 0.7662, 0], ["As", "4c", 0.2499, 0.7416, 0.7769], ["P", "2b", 0, 0.2252, 0.5]], "relaxed_in": "r²SCAN+rVV10", "starting_structure": "a calculated one from the Open Quantum Materials Database"}, "ground_state": {"method": "r²SCAN+rVV10", "program": "our DFT code", "energy_above_hull_meV_per_atom": 2, "magnetic_order": "none"}, "notes_on_the_results": {"notes": ["Aligned by the mean electrostatic potential, HSE06's valence-band top lies 0.19 eV below r²SCAN+rVV10's, and its conduction-band bottom 0.21 eV above r²SCAN+rVV10's, whose gap is 0.57 eV with the supercell's settings. These values leave out spin–orbit coupling, which narrows the ground state's gap by 0.07 eV. Unless it is said below, a deep level stays put while those edges move, so its depth changes by that edge's shift.", "At a charge of 0 the hole has a wide orbital made of the band's own states, so that hole's energy is counted from the valence-band top, and moves with it from r²SCAN to HSE06.", "At a charge of −1, with five unpaired electrons and 82% of the atoms' spin on one Fe, it has 1 P at 2.32 Å and 3 As at 2.42 Å, where Sn had 1 P at 2.54 Å and 3 As at 2.61 Å. At a charge of 0, with four unpaired electrons and 90% of the atoms' spin on one Fe, it has 1 P at 2.29 Å and 3 As at 2.40 Å, where Sn had 1 P at 2.54 Å and 3 As at 2.61 Å.", "These energies put the crystal 2 meV per atom above its competing phases of other formulas, which is within the functional's error, so it is taken as level with them, which narrows the chemical potentials' range or fixes them.", "The following capture's numbers are only for information, and aren't settled, since a carrier has a wide orbital, which so small a cell confines. At a charge of 0 the defect can capture an electron from the conduction-band bottom, which frees 0.81 eV. The atoms then move, by 1.3 amu^½ Å in mass-weighted distance, and give 0.08 eV to phonons, so the emission peaks at 0.73 eV. Of that relaxation, 0.02 eV is the correction for the cell's size, mostly for the ions' polarisation beyond it. The motion and its forces are only those within the cell. They relax too little within the cell for the phonons' energy to be told from noise, but by a classical estimate the band is 0.15 eV wide at half its height at 300 K. As it came, that energy is 28 meV, for a Huang–Rhys factor of 3.0, which is only for information. The two states' parabolas cross 1.6 eV up, which is the classical barrier to capture without light. Any error in HSE06's gap passes into these energies.", "With the Fermi level at the valence-band top, the formation energy is 2.67 eV at a charge of +2, 2.13 eV at +1 and 7.49 eV at −4. By these runs those charges are never stable, and in a larger cell the defect may not keep them.", "The size correction reaches 1.6 eV, so the energy at a charge of −3 is less sure. Only the nearest neighbours are listed, so longer bonds may be left out.", "The remaining notes are on the crystal's structure and ground state.", "At its size, the gap in r²SCAN+rVV10 is typically 20 to 40% too narrow, by our tests, and can be under half the real one."]}, "run_times": {"this_property": ["Our DFT code, r²SCAN single point, 2 runs (8 atoms): 11 s (48 k-points) and 22 s (200 k-points) on 4 vCPUs (AMD EPYC).", "Our DFT code, r²SCAN single point with band energies (8 atoms, 135 k-points, bands at 172 k-points): 15 s on 16 vCPUs (AMD EPYC).", "Our DFT code, r²SCAN single point with band energies, 2 runs (8 atoms): 12 s (5×5×5 k-mesh, bands at 4 k-points) and 19 s (135 k-points, bands at 5 k-points) on 4 vCPUs (AMD EPYC).", "Our DFT code, HSE06 single point with band energies (8 atoms, 75 k-points, bands at 3 k-points): 1.9 min on 16 vCPUs (AMD EPYC).", "Our DFT code, r²SCAN DFPT Γ-point phonons, permittivity and Born charges with their ground state (8 atoms, 200 k-points, further k-points of its own for the field's response): 3.7 min on 16 vCPUs (AMD EPYC).", "pydefect, finite-size charge corrections, 41 runs: 2 to 3 s each on 4 vCPUs, summing to 1.8 min.", "Its runs, timed or not, include those on the perfect crystal, and any on an element, but not those behind its hull of competing phases."]}}